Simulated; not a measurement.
{"formula": "Cu(NH3)2Br", "space_group": "C2/c", "property": "lattice thermal conductivity", "of": {"temperature_K": 300}, "method": {"name": "the phonons' Boltzmann equation with three-phonon, four-phonon and isotope scattering, and wave-like tunnelling between branches, on forces from r²SCAN+rVV10", "program": "The DFT code, phono3py 4.13 and FourPhonon 1.3, with our own scripts for the force constants", "known_error": "In our tests near 300 K, some in PBEsol, crystals that were too anharmonic for this method or had imaginary modes came out at 0.3 to 4 times the measured value."}, "notes": ["Wavevectors q are in the reciprocal axes of the conventional cell. After ≡ comes the shortest equivalent one.", "The remaining notes are on the crystal's structure and ground state.", "r²SCAN+rVV10 puts Cu's and Ag's filled d levels too high, so such a compound's gap is typically 0.6 to 1.1 eV too narrow, and can close."], "caution": "Some of these results are doubtful; see the notes after them.", "values": {"conductivity_W_per_m_K": null}, "structure": {"cell": {"a": 6.652, "b": 12.671, "c": 5.655, "beta": 114.31}, "sites": [["Cu", "4a", 0, 0, 0], ["N", "8f", 0.1731, 0.1236, 0.0924], ["H", "8f", 0.0856, 0.1915, 0.0773], ["H", "8f", 0.216, 0.3806, 0.7172], ["H", "8f", 0.2383, 0.3689, 1.0181], ["Br", "4e", 0, 0.3701, 0.25]], "relaxed_in": "r²SCAN+rVV10", "starting_structure": "a measured one from the Crystallography Open Database"}, "ground_state": {"method": "r²SCAN+rVV10", "program": "dft", "energy_above_hull_meV_per_atom": 21, "magnetic_order": "none"}, "notes_on_the_results": {"notes": ["The conductivity isn't settled, since the calculation gives its phonons a mean width of 44.7% of their frequencies, counting none as over 100%, which is too wide for the method, whose limit is 8%. That width may be the method's error, since the crystal has stiff bonds, with phonons up to 3432 cm⁻¹, and where such bonds swing, as in a molecular ion, this method can overstate four-phonon scattering. Without four-phonon scattering, whose calculated rates are unsure once they are so high, the mean width would be 5.7%. The fitted force constants give no imaginary phonon.", "Much of the heat would pass by tunnelling between modes, which this method overestimates in a crystal of weakly bound layers, chains or molecules. The solution itself came to 4.23 W/(m K), as a mean over directions. That and the figures below may be far off, and count as no values. In our tests, crystals that were too anharmonic mostly came out at 0.4 to 0.9 times their measured conductivities, but CuI at 4 times. The force constants were fitted to the forces in 70 randomly displaced supercells, with Born charges found by perturbation theory with r²SCAN.", "By direction, the solution came to 3.90 W/(m K) along a, 3.66 along b and 4.85 along c, and its principal values are 3.66, 3.89 and 5.13. The lowest lies along b. The lowest isn't settled, since much of it is tunnelling between modes, which this method overestimates across weakly bound layers or chains. The middle principal value, 3.89, may be too high, since 93% of it is tunnelling between modes, which this method overestimates across weakly bound chains or molecules.", "The heat capacity is 1.84 MJ/(m³ K). In displacements as large as classical thermal motion's, the cubic forces are 18% of the harmonic ones. The strongest bonds set that figure, which says little of a loosely held atom. Over all the modes, most of which carry little heat, the phonons' widths are on average 44.7% of their frequencies, and would be 5.7% without four-phonon scattering. Four-phonon collisions make 55% of the scattering of those that carry the heat.", "Half of the heat is carried by phonons below 29 cm⁻¹, and nine tenths below 77, in a spectrum that reaches 3432 and whose widest gap runs from 1658 to 3277. Half is carried by free paths of over 3.4 nm, in modes that hold 0.71% of the heat capacity. Half is carried by phonons that are faster than 1.7 km/s, and half by those that live longer than 1.8 ps. These medians follow whichever modes still carry the heat, so more scattering can raise them.", "By frequency, 33% of the heat is carried below 20 cm⁻¹, and from there, in steps of 10 cm⁻¹, the shares are 18, 17, 6, 8, 5, 3, 3 and 2%, with 4% above 100. By branch, counted from the lowest at each wavevector, the first 6 carry 18, 28, 27, 5, 4 and 5%, and the other 54 together 14%.", "These are the 8 modes with the largest shares of the heat on this mesh of 378 wavevectors, each with its number of equivalent wavevectors, its frequency, speed and lifetime, and their joint share: branch 3 at q = (1/7, 0, 0), ×2, 18 cm⁻¹, 3.4 km/s, 10 ps, 8.8%; branch 2 at q = (0, 0, 1/9), ×2, 13 cm⁻¹, 2.5 km/s, 10 ps, 4.7%; branch 2 at q = (1/7, 0, 0), ×2, 16 cm⁻¹, 2.6 km/s, 8.7 ps, 4.6%; branch 3 at q = (0, 1/3, 0), ×2, 26 cm⁻¹, 2.9 km/s, 3.6 ps, 3.0%; branch 3 at q = (0, 1/3, 1/9), ×4, 32 cm⁻¹, 2.6 km/s, 2.7 ps, 2.7%; branch 3 at q = (1/7, 0, −1/9), ×2, 31 cm⁻¹, 3.5 km/s, 2.6 ps, 2.5%; branch 3 at q = (0, 0, 1/9), ×2, 24 cm⁻¹, 3.1 km/s, 3.4 ps, 2.3%; branch 1 at q = (0, 1/3, 1/9), ×4, 18 cm⁻¹, 1.9 km/s, 4.0 ps, 2.2%. The modes nearest Γ also stand for the longer waves that the mesh misses, so their shares, and those of the lowest frequencies, depend on the mesh. The four-phonon rates are sampled at random, so the lifetime and share of a mode that is scattered mostly that way can be far off.", "It would be 10% higher without four-phonon scattering, the same with one isotope of each element, and the same by relaxation times. Tunnelling between modes gives 95% of it, or 4.0 W/(m K), which is left out of the shares of the heat above. In grains of 100 nm, whose walls scatter every phonon, it is 4.21 W/(m K), or 100% as much. That includes 4.0 W/(m K) of tunnelling, which was calculated again with the walls' scattering added to the modes' widths. Of the heat in those grains, tunnelling aside, half is carried below 31 cm⁻¹ and nine tenths below 80, and the lowest three branches carry 71%. Tunnelling isn't calculated again for the mean values without four-phonon scattering and with one isotope of each element, but is held at 4.0 W/(m K).", "By the fitted force constants, the lowest optical mode at Γ is 53 cm⁻¹, with 72% of its kinetic energy on Br and 21% on N; and the lowest mode of the waves that double the cell, at the zone-boundary point q = (1, 0, 0) ≡ (0, 1, 0), is 22 cm⁻¹, with 40% of its kinetic energy on Br, 40% on Cu and 16% on N. Under 40 cm⁻¹ the fit can be off by tens of cm⁻¹, and can hide a weak instability. A mode can be low because its atoms are heavy, so these shares needn't show which atom is held most loosely.", "At 300 K its phonons are strongly damped. Heat then also shifts their frequencies, which is left out, and can change the value by a third or more. The widths and the four-phonon share may be too high, and the conductivity too low, since the crystal has stiff bonds, with phonons up to 3432 cm⁻¹, and where such bonds swing, as in a molecular ion, this method can overstate four-phonon scattering. Hydrogen's zero-point motion is large, and its effect on the force constants is left out. In our test, r²SCAN gave LiH 1.5 times its measured conductivity, and NaH 3 times a pressed pellet's.", "In its harmonic spectrum, by frozen waves, a mode at Γ or on the zone's boundary is too soft, beside the calculation's noise, to be sure of its frequency or that it's real."]}, "run_times": {"this_property": ["Drawing of randomly displaced supercells: 2 s on 4 vCPUs (Intel Xeon).", "r²SCAN+rVV10 single point, 70 runs: from 5 s (80 atoms, 4 k-points) to 15 s (100 atoms, 6 k-points) on 16 vCPUs (AMD EPYC), summing to 9.8 min.", "r²SCAN+rVV10 single point, 4 runs (60 atoms, 4 k-points): 10 to 11 s each on 4 vCPUs (AMD EPYC), summing to 42 s.", "r²SCAN DFPT permittivity and Born charges with their ground state (20 atoms, 80 k-points, further k-points of its own for the field's response): 22 s on 16 vCPUs (AMD EPYC).", "phono3py and FourPhonon, phonon Boltzmann transport with three-phonon scattering and randomly sampled four-phonon processes, after a fit of force constants to given forces (20 atoms, 378 three-phonon q-points): 5.5 min on 16 vCPUs (AMD EPYC).", "Together these used 4.2 vCPU-hours."]}}